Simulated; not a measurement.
{"formula": "CaScZn4", "space_group": "Pmmm", "property": "orbital make-up of the electronic states", "method": {"name": "r²SCAN, with Löwdin's projections of the states", "program": "our DFT code", "known_error": "In our tests on 61 crystals, our DFT code and VASP agreed within 0.05 eV on a centre and 1 point on a share nine times in ten, but another choice of orbitals often changes a share by 10 to 60% of itself, and typically moves a centre by 0.1 eV, or by 0.3 for an early metal's d and 0.7 for a metal's p."}, "notes": ["Our DFT code projects the states on free atoms' orbitals, made orthogonal by Löwdin's method, and our own script averages over energy, so counts and shares are approximate.", "A shell's centre is the mean energy of the middle 80% of its filled states, over all its element's atoms, and its marks are the means around their 10% and 90% points. Its count includes its share of the bonds, so a formally empty shell has one too.", "In our tests against measurement (in arXiv:1505.05245 and arXiv:2007.11150), r²SCAN put the d states of Zn and Cd 1.6 to 3.2 eV too high.", "Energies are from the Fermi level, and states are counted down to −17 eV. A shell may have gaps between its marks, so its centre is a mean and needn't be a level. Weight in a distant band can pull a mark far out, and the centre too.", "Densities of states are of both spins, and are converged to about 5%, except beside narrow peaks and in dips. Those at the Fermi level are averaged over about 0.1 eV, so beside a steep edge they take in its tail.", "The empty d shell of Ca is projected on for the shares, and not for the counts.", "The d shells of Ca and Sc are wide enough to take in part of the neighbours' states, so their weight in the filled states and at the Fermi level can be too high."], "caution": "Some of these results are doubtful; see the notes after them.", "values": {"filled_shells": {"Sc 3d": {"electrons_per_atom": 2.2, "centre_eV": -1.54, "lower_mark_eV": -5.0, "upper_mark_eV": -0.2}, "Zn 3d": {"electrons_per_atom": 10.0, "centre_eV": -7.26, "lower_mark_eV": -7.7, "upper_mark_eV": -6.8}}, "states_at_the_fermi_level_per_eV_per_atom": 0.47, "mean_states_per_eV_per_atom_in_ranges_from_the_fermi_level": {"−1.5 to 0 eV": 0.53, "−0.3 to 0 eV": 0.56, "0 to 0.3 eV": 0.49, "0 to 1.5 eV": 0.52}, "shares_at_the_fermi_level_percent": {"Sc 3d": 35, "Ca 3d": 20, "Zn 3d": 1, "the rest": 44}, "states_at_the_fermi_level_per_eV_per_atom_of_its_element": {"Ca 3d": 0.57, "Sc 3d": 1.01, "Zn 3d": 0.007}}, "structure": {"cell": {"a": 3.321, "b": 4.398, "c": 7.706}, "sites": [["Ca", "1a", 0, 0, 0], ["Sc", "1g", 0, 0.5, 0.5], ["Zn", "2s", 0.5, 0, 0.3409], ["Zn", "2t", 0.5, 0.5, 0.1769]], "relaxed_in": "r²SCAN", "starting_structure": "a calculated one from the Alexandria database"}, "ground_state": {"method": "r²SCAN", "program": "our DFT code", "energy_above_hull_meV_per_atom": 46, "magnetic_order": "none"}, "notes_on_the_results": {"notes": ["Within 1.5 eV of the Fermi level the density of states, per eV and atom and averaged over about 0.1 eV, is highest (0.71) at −0.35 eV. Within 1.5 eV of the Fermi level it is lowest (0.32) at the lower end of that range.", "The rest of the states lies in shells that aren't named, such as most elements' outer s, or in no orbital, as between the atoms. At the Fermi level it is so large that the named shells are a poor description. Most metals' empty p shells aren't projected on, so their neighbours' counts and shares take in part of that weight."]}, "run_times": {"this_property": ["Our DFT code, r²SCAN single point with density of states, 2 runs (6 atoms, 440 k-points, 2,700-point k-mesh for the density of states): 15 to 16 s each on 16 vCPUs (AMD EPYC).", "Of these, the runs added for the analysis of the shells (methods run: r²SCAN) used 4.0 vCPU-minutes.", "Of these, the runs added for the analysis of the Fermi level (methods run: r²SCAN) used 4.3 vCPU-minutes.", "A calculation may also rest on runs that weren't added for it."]}}